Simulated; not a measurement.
{"fragment": "SiCl", "formula": "SiCl", "face": "Mo₅Si₃(110)", "about": "Part of a network of reactions for the thermal atomic layer deposition of Mo5Si3 on itself. The slab was cut from the crystal at rev-vdW-DF2's lattice (a = 9.661, c = 4.905 Å), and is 6.8 Å thick, with its lowest 39% of atoms held and Si outermost. In rev-vdW-DF2 it had the lowest surface energy of 18 endings of 3 low-index faces that aren't polar, each in its smallest cell, at chemical potentials midway between those of the film's equilibria with its two neighbouring solids. In rev-vdW-DF2's tests of this slab with Cl, CO and an adatom, a finer k-mesh than the energies' moved an energy of adsorption by up to 0.01 eV (0.7%), a wider cell (where the site was the same) by 0.010 eV (0.5%), and more held layers by 0.11 eV (5.8%), where the percentages are of those energies' mean size.", "method": "Plane-wave PAW DFT. rev-vdW-DF2 made the structures and vibrations, from starts that learned potentials proposed, and r²SCAN+rVV10, optB88-vdW and RPBE are single points on those structures. optB88-vdW is close kin to rev-vdW-DF2, so their agreement shows little, and RPBE has no dispersion, so it binds large fragments too weakly. A star marks what is adsorbed. Each fragment is alone in its cell on a clean face, where a film that grows is crowded and rough. Energies are electronic, with no zero-point energy unless they say so. The slab is Mo30Si24, with its lowest 21 atoms held, in a cell of 1.01 nm² by 22.5 Å, with a dipole correction. Its k-mesh is 2×2 shifted for structures and 3×3 for energies, which are extrapolated from a Gaussian smearing of 0.2 eV. Each energy had a search for lower electronic states. rev-vdW-DF2's also tested for a magnet, and the other methods have spin only where it found one. Free molecules and solids were relaxed in rev-vdW-DF2 too, in cells and meshes of their own, and each method has one cutoff for them and the slab. Atoms count as bonded within 1.22 times the sum of their covalent radii plus 0.1 Å, and hollows of different stacking aren't told apart. Wavenumbers are with the slab held still, so by the reduced mass the stretch of a bond to one of its atoms is too low, by up to about half where that atom is much the lighter.", "search": "The learned potential PET-MAD relaxed 40 starts, which were made by docking it at random sites. It then tried 16 changes to the lowest. Another learned potential relaxed 48 more starts. DFT relaxed 4 of the proposed structures.", "known_errors": ["Against 9 binding energies of H, O and small molecules on Ru, Rh and Ir, derived from measurements, the mean absolute error was 0.33 eV (29% of the mean size) in rev-vdW-DF2, 0.49 (43%) in r²SCAN+rVV10, 0.33 (29%) in optB88-vdW and 0.29 (25%) in RPBE. In rev-vdW-DF2, all of them were too strong. RPBE's error is mostly that of NH₃ and two alkanes, which it binds too weakly or not at all. In rev-vdW-DF2, 7 differences between them of over 0.2 eV (0.61 on average) were 25% off, and 100% had the right sign. So rev-vdW-DF2 missed our pass mark (0.2 eV and 25%, with differences under 50% off and 85% right in sign). Trends between faces are barely tested. No measured case had a halogen, a precursor or a large ligand, or was on Mo or a compound.", "A random 75 early fragments were searched again, about three times as hard and from another seed. In rev-vdW-DF2 that found a state over 0.1 eV lower (3% of a mean formation energy) in 6 of them, by at most 0.8 eV. The larger ones among them had had about 50 to 65 starts on PET-MAD, where later ones have 112."], "first_starts_that_became_something_else_on_PET-MAD": {"Cl* + Si*": 15}, "formation_energy_eV": {"reaction": "SiH4(g) + HCl(g) → SiCl* + 2.5 H2(g)", "rev-vdW-DF2": -1.48, "r²SCAN+rVV10": -1.48, "optB88-vdW": -1.44, "RPBE": -0.98, "range": "0.50 eV, 37% of their mean size (0.04 eV without RPBE)", "signs": "agree"}, "in_rev-vdW-DF2": {"bonded": "Si to 2 Mo and 1 Si", "bonds_to_the_slab_Å": {"Si1–Mo(s)": [2.41, 2.41], "Si1–Si(s)": [2.65]}, "own_bonds_Å": {"Si1–Cl2": 2.06}, "bader_charge_e": -0.09, "bader_charges_e": {"Si1": 0.64, "Cl2": -0.73}, "work_function_eV": {"clean": 4.92, "with_it": 4.94}, "d_band_centre_of_the_bonded_atoms_when_clean_eV": -0.32, "largest_move_of_a_slab_atom_Å": 0.18, "wavenumbers_cm-1": "40 63 131 221 266 580", "poses_and_their_eV_above_it_on_the_structures_mesh": [["Si to 2 Mo and 1 Si", 0.0], ["Si to 3 Mo and 3 Si", 0.57]], "structure_Å": "Si1 0.00 0.00 0.96; Cl2 0.62 -0.57 2.84; Si(s) 1.39 -1.29 -0.91; Mo(s) 0.54 1.48 -0.87; Mo(s) -1.43 -0.65 -0.87"}, "run_times": ["a search for a fragment's poses with the learned potential PET-MAD (56 atoms): 152 s on 16 vCPUs (AMD EPYC).", "relaxations with a learned potential, and not DFT (56 atoms): 4 s on one shared H100.", "rev-vdW-DF2 relaxation of a slab, 5 runs (54 to 56 atoms): 20 to 183 s each on 16 vCPUs (AMD EPYC, Intel Xeon).", "rev-vdW-DF2 single point on a slab, with a search for lower electronic states, 3 runs (54 to 56 atoms): 14 to 167 s each on 16 vCPUs (AMD EPYC, Intel Xeon).", "r²SCAN+rVV10 single point on a slab, with a search for lower electronic states, 2 runs (54 to 56 atoms): 105 to 152 s each on 16 vCPUs (Intel Xeon).", "optB88-vdW single point on a slab, with a search for lower electronic states, 2 runs (54 to 56 atoms): 19 to 56 s each on 16 vCPUs (AMD EPYC, Intel Xeon).", "RPBE single point on a slab, with a search for lower electronic states, 2 runs (54 to 56 atoms): 16 to 38 s each on 16 vCPUs (AMD EPYC, Intel Xeon).", "rev-vdW-DF2 force constants of an adsorbate by finite differences in the DFT code (56 atoms): 343 s on 16 vCPUs (Intel Xeon)."]}